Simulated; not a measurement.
{"material": "amorphous SiO₂/largely crystalline HfO₂ with an oxide layer of 50% Gd and 50% La", "family": "dipole layers between amorphous silica and largely crystalline hafnia", "design": {"dopant": "La", "codopant": "Gd", "share": 50}, "added_cations_1e14_per_cm2": {"Gd": 3.63, "La": 3.63}, "method": "Learned potentials made this structure. NEP89 quenched the two films, and PET-MAD relaxed them, and then, with every mass set to 25 u, melted the middle of the stack at 5000 K, held it at 3200 K for 4.5 ps, cooled it to 1400 K in 9 ps and then to 100 K, and relaxed it. r²SCAN in VASP at 420 eV (PAW, Γ point, dipole correction) then relaxed it for up to 12 steps, towards 0.12 eV/Å. Atoms tagged 0 stayed where the potentials put them, and those tagged 2 moved as one body. A threshold shift is the vacuum step of a blank, which is the same stack with a layer of HfO₂, less this stack's. The learned potential is poor for open 4f shells, so it melted Y in place of Gd, and only the DFT relaxation tells the two apart. There Gd is trivalent, with its 4f electrons held in the core, so their levels are left out of the gap. Our DFT code has no PAW file of Eu, Gd or Yb with 4f in the core, so VASP calculated these cells. The undoped ones are our DFT code's.", "check_against_measurements": "This method missed its check: for six elements, differences between mean shifts were 0.32 V off, where 0.25 was allowed and predicting no change gives 0.44. That supports a large change's direction, and not its size. The other quantities are unchecked. Measured with Gd alone, in other stacks: about −0.35 V from a cap of unknown dose, though +0.11 V without the gate's silicon overlayer (Caraveo-Frescas et al., Applied Physics Letters, 2012).", "limits": "There is no silicon channel, gate metal or fixed charge, and the layer was put at the interface by hand. The potentials have no explicit long-range electrostatics. PET-MAD's energies favour large dipoles more than r²SCAN's do, so it probably exaggerates differences between layers. The slab's free faces can set its gap. The melt's height is fixed by an assumed volume for each oxide, which the added thickness mostly repeats.", "note": "This is one small glass. Its step scatters from glass to glass by 0.6 to 1.2 V, depending on the layer, so only the mean of many is a prediction. A state's shares are of its weight inside VASP's PAW spheres, and another division would give other shares.", "zero_of_the_shifts": "The blank only adds HfO₂ to HfO₂, which should shift nothing, yet its vacuum step lies 0.26 ± 0.05 V from that of the stack with no layer, for an unknown cause. So the zero of these shifts is unsure by about that much, and those from the blank were mostly more negative than the measured ones.", "threshold_shift_of_all_cells_V": {"mean": -0.617, "standard_error": 0.077, "cells": 128, "mean_from_the_stack_with_no_layer": -0.352}, "r2SCAN": {"vacuum_step_hafnia_less_silica_eV": -0.729, "slab_gap_eV": 4.201, "highest_filled_state_shares": {"O": 0.94, "Si": 0.0, "Hf": 0.05, "Gd": 0.01, "La": 0.0}, "lowest_empty_state_shares": {"O": 0.14, "Si": 0.0, "Hf": 0.85, "Gd": 0.0, "La": 0.0}, "threshold_shift_V": -1.1, "largest_force_left_eV_per_angstrom": 0.187, "dopants": {"Gd": {"effective_coordination_number": 5.4, "oxygen_bond_angstrom": 2.297, "share_of_its_oxygens_on_Si": 0.28, "share_of_its_oxygens_on_Hf": 0.61}, "La": {"effective_coordination_number": 5.28, "oxygen_bond_angstrom": 2.421, "share_of_its_oxygens_on_Si": 0.32, "share_of_its_oxygens_on_Hf": 0.58}}, "Si_O_Si_bridges": 43, "oxygens_on_one_Si": 10, "O_O_bonds": 0}, "structure_from_the_learned_potentials": {"cell_angstrom": [10.5, 10.5, 29.0], "elements": "O O Si O O Si O O O O Si Si O Si O O Si Si Si O Si O O O Si Si O O O O Si Si O O O O Si O O O O O Si O Si Si O Si O O O O Si O O O O O O O O Si O Si Si Si O O Si O O O O O Hf O O O O O O Hf Hf Hf Hf O Hf Hf O O O O O O O Hf O Hf O O O O O O Hf O Hf Hf O O Hf O Hf O O O O O Hf Hf Hf O O Hf O O O Hf O O O Hf Hf O O Hf O O O O Hf Hf O O O O Gd O La O La O La Gd O O O O O O Gd O Gd La", "tags": "10011100110111100111001010010100011010000001010000110001011001111111010121122121211112211111222221211221122211222122111111112222111221221211222211111111111111111111", "positions_angstrom": [[0.801, 2.304, 11.061], [4.109, 6.675, 7.164], [1.584, 4.051, 7.687], [9.335, 7.909, 10.908], [7.485, 5.768, 10.741], [2.005, 3.114, 10.428], [2.352, 7.379, 5.411], [8.678, 5.124, 7.304], [4.994, 0.571, 10.223], [8.924, 3.08, 9.337], [1.629, 8.667, 6.131], [8.716, 5.217, 11.678], [5.928, 0.338, 12.856], [1.452, 8.965, 9.274], [0.177, 2.76, 16.318], [1.655, 8.47, 7.757], [7.398, 9.168, 8.22], [0.925, 7.046, 14.183], [9.234, 9.494, 10.588], [4.362, 4.792, 13.588], [3.836, 0.393, 5.989], [2.869, 3.189, 7.219], [1.089, 5.382, 14.383], [0.127, 3.354, 7.523], [4.29, 4.099, 12.137], [7.943, 5.652, 5.94], [7.91, 9.407, 5.12], [2.72, 9.922, 9.626], [6.96, 10.434, 7.3], [2.761, 3.83, 11.7], [5.672, 6.67, 7.584], [6.789, 10.482, 5.679], [5.194, 10.15, 5.439], [0.114, 9.826, 9.713], [6.044, 8.27, 13.399], [5.534, 3.272, 6.345], [0.208, 7.079, 11.149], [0.074, 8.82, 5.643], [6.182, 8.06, 8.279], [6.534, 6.389, 6.252], [7.602, 4.289, 5.068], [2.514, 9.981, 5.737], [3.943, 3.288, 5.99], [2.409, 7.496, 14.646], [9.007, 8.393, 5.846], [5.154, 9.561, 13.654], [3.984, 0.674, 7.594], [2.973, 6.073, 6.158], [8.116, 2.613, 6.971], [3.692, 1.853, 5.235], [8.475, 3.61, 11.775], [1.736, 4.248, 9.298], [9.042, 3.619, 7.818], [3.614, 4.779, 5.335], [7.008, 1.477, 5.035], [4.931, 5.155, 11.071], [8.846, 6.849, 5.293], [5.046, 2.633, 12.079], [7.31, 1.447, 11.148], [8.65, 8.45, 7.444], [5.913, 5.393, 8.552], [3.683, 0.68, 9.217], [7.16, 1.316, 18.515], [7.863, 2.823, 10.507], [5.71, 1.264, 11.503], [6.188, 5.026, 10.085], [10.177, 5.552, 11.015], [6.489, 3.447, 9.939], [7.038, 2.917, 5.805], [7.908, 9.678, 9.66], [1.665, 5.462, 6.909], [3.023, 2.055, 9.701], [0.38, 6.014, 23.959], [3.104, 3.654, 15.933], [0.498, 4.456, 19.781], [8.02, 7.756, 21.95], [5.3, 0.76, 22.145], [4.747, 4.285, 18.304], [8.065, 2.504, 23.905], [9.703, 6.01, 20.376], [0.375, 2.514, 23.964], [5.694, 7.776, 19.976], [3.351, 5.776, 18.547], [8.33, 5.949, 17.875], [3.081, 5.403, 15.004], [0.373, 9.517, 23.965], [6.773, 4.255, 23.532], [0.161, 7.756, 19.836], [7.26, 7.416, 16.861], [4.239, 7.852, 18.608], [4.543, 5.905, 20.325], [9.637, 9.494, 20.373], [8.02, 4.253, 21.947], [8.065, 9.5, 23.91], [5.3, 4.26, 22.142], [1.522, 7.766, 23.536], [0.05, 0.762, 22.148], [0.318, 0.556, 19.731], [2.77, 7.771, 21.949], [5.268, 2.515, 20.348], [1.558, 9.299, 19.796], [8.02, 0.752, 21.952], [5.3, 7.763, 22.144], [5.148, 9.85, 15.294], [3.163, 9.736, 18.68], [0.048, 7.765, 22.149], [4.184, 2.511, 22.431], [6.771, 7.756, 23.535], [9.866, 4.548, 18.238], [9.269, 10.289, 11.99], [1.52, 0.765, 23.539], [8.07, 6.0, 23.905], [9.436, 2.509, 22.434], [4.473, 9.63, 20.403], [5.624, 2.508, 23.959], [2.816, 9.516, 23.91], [9.775, 2.025, 13.752], [2.021, 1.084, 18.679], [5.997, 4.375, 19.832], [2.89, 9.782, 15.301], [1.942, 2.474, 17.086], [9.887, 0.447, 17.986], [8.415, 9.682, 15.334], [5.97, 0.643, 19.95], [2.771, 4.263, 21.946], [2.821, 6.015, 23.9], [2.818, 2.518, 23.908], [9.438, 6.009, 22.433], [6.844, 9.281, 19.434], [1.043, 10.185, 14.768], [2.068, 3.972, 18.542], [9.434, 9.512, 22.436], [6.769, 0.755, 23.536], [4.81, 0.447, 18.235], [5.627, 6.009, 23.956], [4.188, 6.012, 22.428], [1.627, 6.303, 19.527], [0.05, 4.26, 22.148], [7.329, 4.02, 18.378], [9.759, 7.61, 18.077], [1.525, 4.262, 23.534], [4.183, 9.512, 22.435], [5.623, 9.508, 23.963], [2.771, 0.769, 21.953], [2.156, 9.077, 17.063], [6.948, 6.291, 19.457], [8.818, 2.522, 17.674], [3.547, 6.218, 16.672], [7.769, 7.245, 14.619], [7.357, 1.966, 15.789], [0.812, 0.738, 12.638], [3.576, 9.779, 13.319], [6.842, 9.684, 17.109], [9.78, 4.04, 14.682], [3.141, 1.09, 16.14], [10.184, 7.547, 15.053], [8.75, 5.629, 13.222], [0.74, 7.42, 12.622], [8.447, 5.132, 16.008], [1.36, 7.579, 10.129], [10.382, 9.273, 16.468], [10.177, 2.503, 20.139], [8.055, 0.822, 13.958], [5.351, 2.437, 16.868]]}, "structure_after_r2SCAN": {"cell_angstrom": [10.5, 10.5, 29.0], "elements": "O O Si O O Si O O O O Si Si O Si O O Si Si Si O Si O O O Si Si O O O O Si Si O O O O Si O O O O O Si O Si Si O Si O O O O Si O O O O O O O O Si O Si Si Si O O Si O O O O O Hf O O O O O O Hf Hf Hf Hf O Hf Hf O O O O O O O Hf O Hf O O O O O O Hf O Hf Hf O O Hf O Hf O O O O O Hf Hf Hf O O Hf O O O Hf O O O Hf Hf O O Hf O O O O Hf Hf O O O O Gd O La O La O La Gd O O O O O O Gd O Gd La", "tags": "10011100110111100111001010010100011010000001010000110001011001111111010121122121211112211111222221211221122211222122111111112222111221221211222211111111111111111111", "positions_angstrom": [[0.797, 2.283, 11.046], [4.109, 6.675, 7.164], [1.584, 4.051, 7.687], [9.373, 7.782, 10.82], [7.515, 5.675, 10.689], [2.018, 3.08, 10.43], [2.352, 7.379, 5.411], [8.678, 5.124, 7.304], [5.016, 0.488, 10.152], [8.941, 3.043, 9.322], [1.629, 8.667, 6.131], [8.748, 5.121, 11.616], [5.91, 0.165, 12.748], [1.471, 8.917, 9.285], [0.08, 2.526, 16.274], [1.655, 8.47, 7.757], [7.398, 9.168, 8.22], [0.932, 6.819, 14.1], [9.245, 9.374, 10.578], [4.471, 4.603, 13.61], [3.836, 0.393, 5.989], [2.869, 3.189, 7.219], [1.096, 5.154, 14.285], [0.127, 3.354, 7.523], [4.345, 3.978, 12.13], [7.943, 5.652, 5.94], [7.91, 9.407, 5.12], [2.725, 9.887, 9.62], [6.96, 10.434, 7.3], [2.802, 3.758, 11.708], [5.672, 6.67, 7.584], [6.789, 10.482, 5.679], [5.194, 10.15, 5.439], [0.132, 9.76, 9.74], [6.02, 8.089, 13.262], [5.534, 3.272, 6.345], [0.242, 6.941, 11.068], [0.074, 8.82, 5.643], [6.182, 8.06, 8.279], [6.534, 6.389, 6.252], [7.602, 4.289, 5.068], [2.514, 9.981, 5.737], [3.943, 3.288, 5.99], [2.419, 7.275, 14.559], [9.007, 8.393, 5.846], [5.127, 9.376, 13.529], [3.984, 0.674, 7.594], [2.973, 6.073, 6.158], [8.116, 2.613, 6.971], [3.692, 1.853, 5.235], [8.453, 3.522, 11.757], [1.765, 4.223, 9.298], [9.042, 3.619, 7.818], [3.614, 4.779, 5.335], [7.008, 1.477, 5.035], [4.967, 5.045, 11.071], [8.846, 6.849, 5.293], [5.081, 2.506, 12.042], [7.327, 1.353, 11.085], [8.65, 8.45, 7.444], [5.913, 5.393, 8.552], [3.682, 0.644, 9.208], [6.984, 1.098, 18.509], [7.866, 2.744, 10.472], [5.736, 1.144, 11.442], [6.203, 4.949, 10.058], [10.191, 5.422, 10.895], [6.502, 3.37, 9.868], [7.038, 2.917, 5.805], [7.925, 9.624, 9.664], [1.665, 5.462, 6.909], [3.034, 2.018, 9.703], [0.065, 5.768, 23.809], [2.968, 3.42, 15.815], [0.281, 4.237, 19.657], [7.706, 7.509, 21.8], [4.985, 0.513, 21.996], [4.532, 4.012, 18.224], [7.75, 2.257, 23.755], [9.453, 5.765, 20.243], [0.06, 2.268, 23.814], [5.451, 7.532, 19.873], [3.148, 5.518, 18.466], [8.115, 5.725, 17.809], [3.065, 5.177, 14.926], [0.058, 9.27, 23.816], [6.458, 4.008, 23.382], [-0.048, 7.504, 19.742], [7.08, 7.195, 16.805], [4.004, 7.601, 18.532], [4.303, 5.654, 20.213], [9.43, 9.246, 20.255], [7.706, 4.006, 21.797], [7.75, 9.254, 23.761], [4.985, 4.013, 21.992], [1.208, 7.519, 23.387], [-0.265, 0.516, 21.998], [0.11, 0.292, 19.608], [2.456, 7.524, 21.8], [5.044, 2.273, 20.243], [1.32, 9.035, 19.561], [7.706, 0.505, 21.802], [4.985, 7.516, 21.994], [5.12, 9.67, 15.172], [2.995, 9.505, 18.553], [-0.267, 7.518, 22.0], [3.87, 2.264, 22.281], [6.456, 7.509, 23.385], [9.692, 4.358, 18.102], [9.244, 10.126, 11.995], [1.206, 0.518, 23.39], [7.755, 5.753, 23.755], [9.121, 2.263, 22.284], [4.213, 9.399, 20.281], [5.309, 2.262, 23.809], [2.501, 9.27, 23.76], [9.688, 1.855, 13.726], [1.816, 0.827, 18.547], [5.778, 4.131, 19.735], [2.872, 9.57, 15.17], [1.83, 2.266, 17.01], [9.66, 0.16, 17.893], [8.366, 9.393, 15.272], [5.758, 0.407, 19.873], [2.456, 4.016, 21.796], [2.506, 5.768, 23.75], [2.503, 2.271, 23.758], [9.123, 5.762, 22.283], [6.605, 9.044, 19.397], [1.027, 9.961, 14.635], [1.875, 3.738, 18.46], [9.119, 9.265, 22.287], [6.454, 0.508, 23.387], [4.66, 0.189, 18.125], [5.312, 5.762, 23.806], [3.873, 5.765, 22.278], [1.398, 6.052, 19.411], [-0.265, 4.013, 21.998], [7.135, 3.804, 18.311], [9.576, 7.36, 17.983], [1.21, 4.016, 23.385], [3.868, 9.266, 22.285], [5.308, 9.261, 23.813], [2.456, 0.522, 21.803], [2.129, 8.829, 16.889], [6.692, 6.051, 19.354], [8.665, 2.298, 17.623], [3.468, 5.939, 16.61], [7.674, 7.046, 14.574], [7.235, 1.666, 15.771], [0.765, 0.664, 12.608], [3.551, 9.597, 13.191], [6.82, 9.503, 17.09], [9.718, 3.894, 14.644], [3.045, 0.863, 16.064], [10.177, 7.274, 14.981], [8.809, 5.554, 13.147], [0.765, 7.222, 12.549], [8.252, 4.929, 15.923], [1.401, 7.504, 10.086], [10.359, 9.015, 16.384], [9.961, 2.259, 19.954], [7.981, 0.578, 13.933], [5.189, 2.179, 16.77]]}, "run_times": ["melt and quench of 2 cells with the learned potential PET-MAD, 64 runs (164 atoms): 2,233 to 5,214 s each on 4 vCPUs (AMD EPYC, Intel Xeon).", "r²SCAN relaxation in VASP, 128 runs (164 atoms): 1,324 to 6,794 s each on 16 vCPUs (AMD EPYC, Intel Xeon).", "HSE06 single point in VASP, 4 runs (164 atoms): 1,535 to 2,508 s each on 16 vCPUs (AMD EPYC)."]}